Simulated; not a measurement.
{"formula": "BaCa2Ir", "space_group": "Cmcm", "property": "orbital make-up of the electronic states", "method": {"name": "r²SCAN+rVV10, with Löwdin's projections of the states", "program": "our DFT code", "known_error": "In our tests on 61 crystals, our DFT code and VASP agreed within 0.05 eV on a centre and 1 point on a share nine times in ten, but another choice of orbitals often changes a share by 10 to 60% of itself, and typically moves a centre by 0.1 eV, or by 0.3 for an early metal's d and 0.7 for a metal's p."}, "notes": ["Our DFT code projects the states on free atoms' orbitals, made orthogonal by Löwdin's method, and our own script averages over energy, so counts and shares are approximate.", "A shell's centre is the mean energy of the middle 80% of its filled states, over all its element's atoms, and its marks are the means around their 10% and 90% points. Its count includes its share of the bonds, so a formally empty shell has one too.", "Energies are from the Fermi level, and states are counted down to −12 eV, or −17 for Ba 5p. A shell may have gaps between its marks, so its centre is a mean and needn't be a level. Weight in a distant band can pull a mark far out, and the centre too.", "Densities of states are of both spins, and are converged to about 5%, except beside narrow peaks and in dips. Those at the Fermi level are averaged over about 0.1 eV, so beside a steep edge they take in its tail.", "The rest of the states lies in shells that aren't named, such as most elements' outer s, or in no orbital, as between the atoms. Most metals' empty p shells aren't projected on, so their neighbours' counts and shares take in part of that weight.", "The empty d shells of Ba and Ca are projected on for the shares, and not for the counts.", "The d shells of Ba and Ca are wide enough to take in part of the neighbours' states, so their weight at the Fermi level can be too high.", "These states are calculated without spin–orbit coupling, which would split Ba 5p and Ir 5d."], "values": {"filled_shells": {"Ba 5p": {"electrons_per_atom": 6.0, "centre_eV": -13.83, "lower_mark_eV": -14.0, "upper_mark_eV": -13.7}, "Ir 5d": {"electrons_per_atom": 8.9, "centre_eV": -1.89, "lower_mark_eV": -2.3, "upper_mark_eV": -1.4}}, "states_at_the_fermi_level_per_eV_per_atom": 0.59, "mean_states_per_eV_per_atom_in_ranges_from_the_fermi_level": {"−1.5 to 0 eV": 0.55, "−0.3 to 0 eV": 0.5, "0 to 0.3 eV": 0.64, "0 to 1.5 eV": 0.94}, "shares_at_the_fermi_level_percent": {"Ba 5d": 34, "Ca 3d": 25, "Ir 5d": 11, "the rest": 30}, "states_at_the_fermi_level_per_eV_per_atom_of_its_element": {"Ba 5d": 0.79, "Ca 3d": 0.3, "Ir 5d": 0.27}}, "structure": {"cell": {"a": 4.215, "b": 13.174, "c": 9.417}, "sites": [["Ba", "4c", 0, 0.0773, 0.25], ["Ca", "8f", 0, 0.3386, 0.0712], ["Ir", "4c", 0, 0.7481, 0.25]], "relaxed_in": "r²SCAN+rVV10", "starting_structure": "a calculated one from the Alexandria database"}, "ground_state": {"method": "r²SCAN+rVV10", "program": "our DFT code", "energy_above_hull_meV_per_atom": 44, "magnetic_order": "none"}, "notes_on_the_results": {"notes": ["Within 1.5 eV of the Fermi level the density of states, per eV and atom and averaged over about 0.1 eV, is highest (1.53) at +1.05 eV. Within 1.5 eV of the Fermi level it is lowest (0.37) at −0.35 eV."]}, "run_times": {"this_property": ["Our DFT code, r²SCAN+rVV10 single point with density of states, 2 runs (8 atoms, 324 k-points, 1,792-point k-mesh for the density of states): 32 to 34 s each on 16 vCPUs (AMD EPYC).", "Of these, the runs added for the analysis of the shells (methods run: r²SCAN+rVV10) used 8.5 vCPU-minutes.", "Of these, the runs added for the analysis of the Fermi level (methods run: r²SCAN+rVV10) used 9.1 vCPU-minutes.", "A calculation may also rest on runs that weren't added for it."]}}